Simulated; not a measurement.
{"material": "P6₃/mmc AuSn(10-11) on Pm-3m SrHg(110)", "family": "joints between two conductors", "design": {"substrate": "SrHg", "film": "AuSn", "fit": 1}, "method": "One abrupt interface between two stoichiometric slabs in vacuum, at 0 K, with the film strained to the substrate. Indices are on the axes of each space group's standard setting. Each crystal was relaxed beforehand in r²SCAN+rVV10 in VASP. The learned potential PET-MAD ranked its faces and endings, and with D3 chose the arrangement, and but for magnetic metals and some other magnets set the film's thinning and inner displacements and each slab's far face, which DFT holds as they are. r²SCAN+rVV10 in our DFT code (PAW, 480 eV, dipole correction) relaxed up to 6 Å on each side of the interface, and the same atoms of each slab alone, for up to three pairs of endings. The values are those of the pair with the highest work of separation less the cost of its two cuts, which is the potential's less what the bare slabs gain in DFT.", "check_against_measurements": {"summary": "The works were compared with published values for 30 pairs. The 6 pairs of solid elements, whose values rest on estimated surface energies, were 0.27 J/m² off (root mean square), but the 24 of a metal on a carbide, nitride or boride, mostly measured as liquid drops and then raised by 28% (the median by which the solid metals' calculated surface energies exceed their liquids' measured surface tensions), were 1.3 J/m² too high on average, and their differences hardly beat predicting none (1.15 against 1.26 J/m²). The work functions of 41 faces, nearly all of elements, were 0.31 eV off, and 0.11 eV too low on average. Works between other compounds, and the distance, are unchecked. About a fifth of the library was added after this comparison: most of its magnets, ordered alloys and semimetals, every crystal of over 24 atoms, and those with Pr, Nd or a noble gas.", "properties": {"work of separation": {"bar": "missed, with an error in a change of 1.18 J/m², against a bar of 0.45 and 1.44 for predicting no change", "least_change_taken_as_resolved": "1.45 J/m²"}, "contact potential": {"bar": "missed, with an error in a change of 0.41 eV, against a bar of 0.30 and 0.82 for predicting no change", "least_change_taken_as_resolved": "0.45 eV"}}}, "warnings": ["Nothing tests how far the two crystals would react in time, or whether this interface could be grown. Other faces, endings or oxygen contents can give very different values."], "caution": "Some of these results are doubtful; see the notes after them.", "substrate": {"formula": "SrHg", "space_group": "Pm-3m", "lattice_lengths_A": [3.949, 3.949, 3.949], "face": "(110)", "cells_in_the_ending": 1, "outer_planes_before_relaxing": "SrHg, SrHg at 2.8 Å", "on_the_relaxed_bare_face": "each element's outermost atom lies at a depth of 0.0 Å for Sr and 0.2 Å for Hg", "bare_work_function_eV": 2.96}, "film": {"formula": "AuSn", "space_group": "P6_3/mmc", "lattice_lengths_A": [4.334, 4.334, 5.586], "face": "(10-11)", "cells_in_the_ending": 1, "outer_planes_before_relaxing": "Au, AuSn at 1.4 Å, Sn at 1.8 Å", "on_the_relaxed_bare_face": "each element's outermost atom lies at a depth of 0.0 Å for Au and 0.8 Å for Sn", "note": "The lattice lengths are the unstrained crystal's, and the bare levels the strained film's.", "bare_work_function_eV": 4.66}, "fit": "4 cells of AuSn(10-11) on 5 of SrHg(110), with [11-2-3] along [1-11], in 110.2 Å² and 114 atoms; the film is strained by −0.9% and −4.6% in the plane and +4.1% along its normal", "values": {"work_of_separation_J_per_m2": 1.79, "shortest_distance_across_A": 2.67, "contact_potential_eV": 1.69}, "standard_errors": {}, "definitions": {"work_of_separation_J_per_m2": "The energy to part the interface into two relaxed slabs, with the film still strained.", "shortest_distance_across_A": "The shortest distance between an atom of the substrate and one of the film.", "contact_potential_eV": "The film's work function less the substrate's, on the bare faces that join."}, "search": ["the learned potential PET-MAD, with D3's dispersion, relaxed 32 placings of 2 pairs of endings, and has a work of separation of 1.77 J/m² for this one", "SrHg ends, before relaxing and in one cell of its face, in SrHg, SrHg at 2.8 Å", "AuSn ends, before relaxing and in one cell of its face, in Au, AuSn at 1.4 Å, Sn at 1.8 Å"], "other_endings": ["in the same DFT with AuSn ending in AuSn, Sn at 0.5 Å, Au at 1.8 Å, which ranks 0.27 J/m² behind: contact potential +1.49 eV and work of separation 1.52 J/m², with a bare work function of 4.45 eV for AuSn and Sn–Hg nearest across (its joined cell's furthest atom, of Hg, moved 0.39 Å)"], "bonding": "shortest distance across 2.67 Å (Au–Hg, the film's atom first); contacts within 1.17 times their covalent radii and 0.7 Å of both atoms' shortest: Au–Hg 3.6 per nm² at 2.67–3.13 Å, Sn–Hg 0.9 per nm² at 2.86 Å, Au–Sr 10.0 per nm² at 3.02–3.53 Å, Sn–Sr 7.3 per nm² at 3.39–3.83 Å", "structure": {"cell_A": [[3.949, 5.584, 0.0], [-11.846, 11.168, 0.0], [0.0, 0.0, 38.4]], "symbols": "Sr Hg Sr Hg Sr Hg Sr Hg Sr Hg Sr Hg Sr Hg Sr Hg Sr Hg Sr Hg Sr Hg Sr Hg Sr Hg Sr Hg Sr Hg Sr Hg Sr Hg Sr Hg Sr Hg Sr Hg Sr Hg Sr Hg Sr Hg Sr Hg Sr Hg Sn Au Sn Au Sn Au Sn Au Sn Au Sn Au Sn Au Sn Au Sn Au Sn Au Sn Au Sn Au Sn Au Sn Au Sn Au Sn Au Sn Au Sn Au Sn Au Sn Au Sn Au Sn Au Sn Au Sn Au Sn Au Sn Au Sn Au Sn Au Sn Au Sn Au Sn Au Sn Au", "substrate_atoms": 50, "positions_from_the_learned_potential_A": [[-7.9, 11.17, 6.88], [-5.93, 13.96, 7.06], [-7.9, 13.96, 9.74], [-5.92, 11.17, 9.65], [-7.9, 11.17, 12.5], [-5.92, 13.96, 12.5], [-7.93, 13.88, 15.59], [-5.99, 11.0, 15.48], [-8.07, 10.43, 18.4], [-6.68, 13.76, 18.63], [-3.95, 5.58, 6.88], [-1.98, 8.37, 7.06], [-3.95, 8.38, 9.74], [-1.98, 5.59, 9.65], [-3.95, 5.58, 12.5], [-1.97, 8.38, 12.5], [-3.89, 8.36, 15.06], [-1.9, 5.65, 15.46], [-3.89, 5.75, 18.54], [-2.27, 8.67, 17.73], [-3.95, 11.17, 6.88], [-5.93, 8.37, 7.06], [-7.9, 8.38, 9.74], [-5.92, 5.59, 9.65], [-3.95, 11.17, 12.5], [-5.92, 8.38, 12.5], [-7.99, 8.26, 15.19], [-5.93, 5.64, 15.56], [-4.12, 11.41, 18.51], [-5.71, 8.34, 17.52], [3.95, 5.58, 6.88], [1.97, 2.79, 7.06], [0.0, 2.79, 9.74], [-9.87, 11.17, 9.65], [0.0, 0.0, 12.5], [1.97, 2.79, 12.5], [0.08, 2.82, 15.13], [-9.92, 11.1, 15.43], [-0.13, 0.48, 18.45], [1.57, 3.5, 18.01], [-0.0, 5.58, 6.88], [-1.98, 2.79, 7.06], [0.0, 8.38, 9.74], [1.97, 5.59, 9.65], [-0.0, 5.58, 12.5], [-1.97, 2.79, 12.5], [-0.02, 8.45, 15.21], [1.93, 5.66, 15.53], [-0.03, 6.41, 18.62], [-1.78, 3.46, 17.49], [-7.0, 13.07, 31.52], [-8.29, 8.59, 31.11], [-9.71, 10.9, 31.03], [-5.22, 11.85, 29.63], [-8.53, 8.6, 28.27], [-9.91, 11.03, 28.04], [-7.34, 12.08, 27.76], [-6.7, 14.43, 26.4], [-9.9, 11.23, 25.12], [-7.35, 12.24, 24.78], [-4.8, 13.36, 24.41], [-8.05, 10.05, 23.04], [-7.56, 12.82, 22.02], [-4.93, 13.5, 21.14], [-10.13, 10.42, 21.24], [-6.03, 10.83, 20.96], [0.9, 3.3, 31.52], [-8.29, 15.57, 31.11], [2.14, 6.71, 31.03], [-9.17, 13.25, 29.63], [-8.53, 15.58, 28.27], [1.94, 6.84, 28.04], [0.56, 2.31, 27.76], [1.2, 4.66, 26.4], [1.96, 7.0, 25.07], [0.56, 2.52, 24.7], [-8.74, 14.7, 24.46], [-0.07, 0.21, 23.16], [0.59, 2.68, 21.81], [-8.81, 15.17, 20.78], [1.69, 6.23, 21.56], [-9.43, 12.68, 19.85], [-3.05, 4.69, 31.52], [-0.39, 5.8, 31.11], [-1.81, 8.11, 31.03], [-1.27, 3.47, 29.63], [-0.63, 5.81, 28.27], [-2.01, 8.23, 28.04], [-3.39, 3.7, 27.76], [-2.75, 6.06, 26.4], [-2.09, 8.45, 25.14], [-3.43, 3.86, 24.85], [-0.9, 4.89, 24.52], [-0.31, 7.28, 23.29], [-3.47, 4.05, 21.99], [-0.85, 5.05, 21.54], [-2.34, 7.38, 21.36], [-1.76, 2.85, 20.11], [-3.05, 11.67, 31.52], [-4.34, 7.2, 31.11], [-5.76, 9.5, 31.03], [-1.27, 10.45, 29.63], [-4.58, 7.21, 28.27], [-5.96, 9.63, 28.04], [-3.39, 10.68, 27.76], [-6.7, 7.45, 26.4], [-6.05, 9.8, 25.08], [-3.48, 10.83, 24.85], [-4.85, 6.33, 24.54], [-4.26, 8.71, 23.12], [-3.53, 11.21, 22.09], [-4.86, 6.41, 21.69], [-6.26, 8.28, 20.34], [-1.92, 9.77, 20.27]], "relaxed_positions_A": [[-7.9, 11.17, 6.88], [-5.93, 13.96, 7.06], [-7.9, 13.96, 9.74], [-5.92, 11.17, 9.65], [-7.9, 11.17, 12.5], [-5.92, 13.96, 12.5], [-7.88, 13.9, 15.53], [-5.98, 11.01, 15.46], [-8.12, 10.48, 18.33], [-6.73, 13.76, 18.67], [-3.95, 5.58, 6.88], [-1.98, 8.37, 7.06], [-3.95, 8.38, 9.74], [-1.98, 5.59, 9.65], [-3.95, 5.58, 12.5], [-1.97, 8.38, 12.5], [-3.9, 8.37, 15.08], [-1.93, 5.64, 15.45], [-3.87, 5.85, 18.52], [-2.12, 8.7, 17.69], [-3.95, 11.17, 6.88], [-5.93, 8.37, 7.06], [-7.9, 8.38, 9.74], [-5.92, 5.59, 9.65], [-3.95, 11.17, 12.5], [-5.92, 8.38, 12.5], [-7.97, 8.26, 15.14], [-5.9, 5.62, 15.58], [-4.13, 11.4, 18.49], [-5.8, 8.34, 17.5], [3.95, 5.58, 6.88], [1.97, 2.79, 7.06], [0.0, 2.79, 9.74], [-9.87, 11.17, 9.65], [0.0, 0.0, 12.5], [1.97, 2.79, 12.5], [0.1, 2.83, 15.15], [-9.9, 11.13, 15.34], [-0.12, 0.46, 18.44], [1.71, 3.41, 17.98], [-0.0, 5.58, 6.88], [-1.98, 2.79, 7.06], [0.0, 8.38, 9.74], [1.97, 5.59, 9.65], [0.0, 5.58, 12.5], [-1.97, 2.79, 12.5], [-0.03, 8.41, 15.16], [1.97, 5.68, 15.52], [-0.0, 6.27, 18.57], [-1.88, 3.42, 17.46], [-6.99, 13.04, 31.5], [-8.29, 8.57, 31.1], [-9.7, 10.87, 31.02], [-5.22, 11.83, 29.62], [-8.53, 8.58, 28.26], [-9.91, 11.0, 28.03], [-7.34, 12.05, 27.75], [-6.7, 14.41, 26.39], [-9.9, 11.21, 25.1], [-7.34, 12.22, 24.8], [-4.8, 13.35, 24.39], [-8.07, 10.09, 23.04], [-7.55, 12.85, 22.05], [-4.91, 13.51, 21.2], [-10.14, 10.4, 21.24], [-6.07, 10.89, 20.9], [0.9, 3.27, 31.5], [-8.29, 15.55, 31.1], [2.14, 6.69, 31.02], [-9.17, 13.22, 29.62], [-8.53, 15.56, 28.26], [1.94, 6.81, 28.03], [0.56, 2.28, 27.75], [1.2, 4.64, 26.39], [1.96, 7.01, 25.07], [0.57, 2.5, 24.69], [-8.74, 14.7, 24.46], [-0.11, 0.24, 23.16], [0.54, 2.71, 21.78], [-8.83, 15.18, 20.86], [1.66, 6.25, 21.53], [-9.43, 12.68, 19.93], [-3.04, 4.67, 31.5], [-0.39, 5.78, 31.1], [-1.81, 8.08, 31.02], [-1.27, 3.45, 29.62], [-0.63, 5.79, 28.26], [-2.01, 8.21, 28.03], [-3.39, 3.68, 27.75], [-2.75, 6.03, 26.39], [-2.07, 8.44, 25.15], [-3.42, 3.86, 24.83], [-0.88, 4.89, 24.48], [-0.3, 7.3, 23.28], [-3.49, 4.06, 21.91], [-0.88, 5.09, 21.53], [-2.35, 7.43, 21.36], [-1.74, 2.85, 20.07], [-3.04, 11.65, 31.5], [-4.34, 7.17, 31.1], [-5.76, 9.48, 31.02], [-1.27, 10.43, 29.62], [-4.58, 7.18, 28.26], [-5.96, 9.61, 28.03], [-3.39, 10.66, 27.75], [-6.7, 7.43, 26.39], [-6.05, 9.77, 25.05], [-3.49, 10.83, 24.85], [-4.86, 6.3, 24.5], [-4.18, 8.67, 23.18], [-3.54, 11.15, 22.05], [-4.9, 6.46, 21.64], [-6.29, 8.35, 20.32], [-1.88, 9.8, 20.21]], "largest_force_eV_per_A": 0.02}, "notes_on_the_results": {"warnings": ["The joined cell has rearranged, moving an atom of Au in AuSn by 1.2 Å, and another search could end elsewhere."]}, "run_times": ["structure search with the learned potential PET-MAD and D3 (114 atoms): 151 s on 16 vCPUs (AMD EPYC).", "r²SCAN+rVV10 relaxation of a slab in our DFT code, 5 runs (50 to 114 atoms): 96 to 951 s each on 16 vCPUs (Intel Xeon).", "r²SCAN+rVV10 single point of a slab in our DFT code, 5 runs (50 to 114 atoms): 79 to 671 s each on 16 vCPUs (Intel Xeon)."]}